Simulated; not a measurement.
{"formula": "Ag5Al7", "space_group": "Pm", "property": "plasma frequency and Fermi velocity", "method": {"name": "r²SCAN", "program": "The DFT code and BoltzTraP2 26.3.1", "known_error": "In our tests on 28 metals, its plasma frequencies missed the measured ones by 13% in the median and were mostly too high, most of all in the magnets Fe and FeSn, at 1.7 and 2.6 times the measured."}, "notes": ["BoltzTraP2 interpolated the bands from 5709 irreducible k-points. The sums over the Fermi surface are at 300 K, without spin–orbit coupling. The plasma frequency is Drude's, unscreened. All electrons are taken to have one mean free path λ, which isn't calculated. Correlations that make electrons heavier are left out."], "values": {"plasma_frequency_eV": 6.72, "rms_fermi_velocity_1e5_m_per_s": 9.48, "resistivity_times_mean_free_path_1e-16_ohm_m2": 10.9, "lowest_plasma_frequency_eV": 5.71, "highest_plasma_frequency_eV": 7.78, "resistivity_times_mean_free_path_along_best_axis_1e-16_ohm_m2": 8.46, "resistivity_times_mean_free_path_along_worst_axis_1e-16_ohm_m2": 15.2}, "structure": {"cell": {"a": 5.663, "b": 3.952, "c": 9.251, "beta": 107.82}, "sites": [["Ag", "1a", 0, 0, 0], ["Ag", "1a", 0.1876, 0, 0.3433], ["Ag", "1a", 0.4915, 0, 0.9953], ["Ag", "1b", -0.0017, 0.5, 0.5174], ["Ag", "1b", 0.8278, 0.5, 0.1783], ["Al", "1a", 0.3391, 0, 0.673], ["Al", "1a", 0.6728, 0, 0.3361], ["Al", "1a", 0.8284, 0, 0.6744], ["Al", "1b", 0.1644, 0.5, 0.8384], ["Al", "1b", 0.3277, 0.5, 0.1691], ["Al", "1b", 0.5036, 0.5, 0.5087], ["Al", "1b", 0.6691, 0.5, 0.8444]], "relaxed_in": "r²SCAN", "starting_structure": "a calculated one from the Alexandria database"}, "ground_state": {"method": "r²SCAN", "program": "dft", "energy_above_hull_meV_per_atom": 43, "magnetic_order": "none"}, "notes_on_the_results": {"notes": ["The plasma frequency is 7.78 eV along b, 6.52 at 5° from the normal to the ab plane and 5.71 at 5° from a, with a root mean square of 6.72. On their own k-mesh, these sums have 0.32 states per eV and atom at the Fermi level.", "The resistivity times λ is 8.46 × 10⁻¹⁶ Ω m² along b, 11.0 at 2° from the normal to the ab plane and 15.2 at 2° from a, with a harmonic mean of 10.9.", "The remaining notes are on the crystal's structure and ground state.", "Another structure of this formula, one from Alexandria in space group Amm2, lies 8 meV per atom below the crystal."]}, "run_times": {"this_property": ["r²SCAN single point with band energies, 15 runs (12 atoms, 252 k-points): from 23 s (bands at 112 k-points) to 96 s (bands at 951 k-points) on 16 vCPUs (Intel Xeon), summing to 14 min.", "BoltzTraP2, band interpolation and Boltzmann transport, 4 runs (12 atoms, 9 bands): from 14 s (112 irreducible k-points) to 33 s (2,124 irreducible k-points) on 4 vCPUs (AMD EPYC), summing to 94 s.", "BoltzTraP2, band interpolation and Boltzmann transport (12 atoms, 9 bands, 5,709 irreducible k-points): 99 s on 32 vCPUs (AMD EPYC).", "Together these used 4.8 vCPU-hours."]}}